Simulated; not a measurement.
{"formula": "La2ScPt7P3", "space_group": "I-4m2", "property": "relaxed structure and formation energy", "method": {"name": "r²SCAN", "program": "our DFT code", "known_error": "On compounds other than oxides and halides in our tests, it missed measured formation enthalpies by 0.06 eV per atom and volumes by 1.6% on average. Its competing phases and elements may have used any of our builds. Put on one zero, their energies agreed within 0.13 meV per atom in nine of ten, but about one magnetic run in fifty ended in another state."}, "notes": ["A learned potential took the relaxation's first steps, and DFT finished it. No distortion of lower symmetry was looked for, except any that an order of spins or orbitals brings, so the crystal may be unstable against one.", "The values with spin–orbit coupling rest on a further run, with no atom moved. All the others leave it out. In our tests on six compounds, our DFT code and VASP differed by 0.01 eV per atom on average in the coupling's effect on the formation energy.", "The hull is built from a list of measured and predicted phases of these elements, in the same method. Most of those were relaxed by a learned potential and then loosely by DFT, which in a few left the potential's cell as it was.", "In our tests the cohesive energies of 22 transition metals missed by 0.4 eV per atom on average, and a compound carries its elements' errors in proportion.", "The states at the Fermi level are averaged over about 0.1 eV.", "A label such as Pt1 counts that element's sites, in the structure's order.", "Our list of phases has no other structure of this formula, so none was compared."], "values": {"formation_energy_eV_per_atom": -1.259, "energy_above_hull_meV_per_atom": 0, "cohesive_energy_eV_per_atom": 6.01, "band_gap_eV": 0.0, "states_at_fermi_level_per_eV_per_atom": 0.34, "unenhanced_sommerfeld_coefficient_mJ_per_K2_per_mol_of_atoms": 0.79, "density_g_per_cm3": 12.71, "volume_Å3_per_atom": 17.9, "magnetic_order": "none", "formation_energy_with_spin_orbit_eV_per_atom": -1.23, "band_gap_with_spin_orbit_eV": 0.0, "states_at_fermi_level_with_spin_orbit_per_eV_per_atom": 0.34, "dimensions_of_bonding": 3, "is_polar": false, "nearest_neighbours_Å": {"Pt–P": 2.36, "Pt–Pt": 2.84, "Sc–Pt": 2.84, "La–P": 3.09}, "neighbours": {"La": "6 P (2 at 3.09 and 4 at 3.19 Å) and 9 Pt at 3.15 to 3.42 Å [LaP₆ trigonal prism]", "Sc": "12 Pt (4 at 2.84, 4 at 2.86 and 4 at 2.93 Å) [cuboctahedron]", "Pt1": "8 Pt (4 at 2.84 and 4 at 2.86 Å) and 4 Sc at 2.93 Å", "Pt2": "3 P (2 at 2.36 and 1 at 2.43 Å) and 5 La (4 at 3.15 and 1 at 3.42 Å) [PtP₃ trigonal plane]", "Pt3 and Pt4": "2 P at 2.42 to 2.43 Å (117 to 118° apart), 2 Sc at 2.84 to 2.86 Å, 6 Pt at 2.84 to 2.93 Å and 2 La at 3.26 to 3.28 Å", "P1": "4 Pt at 2.36 Å and 4 La at 3.09 Å", "P2": "5 Pt (2 at 2.42 and 3 at 2.43 Å) and 4 La at 3.19 Å"}, "lowest_mixture_of_other_formulas": [{"formula": "La2Pt4P3", "space_group": "I-4m2", "share_of_atoms": 0.692, "formation_energy_eV_per_atom": -1.27, "structure_is_by_analogy": true}, {"formula": "ScPt3", "space_group": "Pm-3m", "share_of_atoms": 0.308, "formation_energy_eV_per_atom": -1.119, "structure_is_from": "the Materials Project"}], "energy_above_that_mixture_meV_per_atom": -36}, "structure": {"cell": {"a": 4.142, "c": 27.122}, "sites": [["La", "4e", 0, 0, 0.1656], ["Sc", "2a", 0, 0, 0], ["Pt", "2b", 0, 0, 0.5], ["Pt", "4e", 0, 0, 0.2918], ["Pt", "4f", 0, 0.5, 0.0718], ["Pt", "4f", 0, 0.5, 0.5725], ["P", "2c", 0, 0.5, 0.25], ["P", "4e", 0, 0, 0.3813]], "relaxed_in": "r²SCAN", "before_relaxation": {"source": "a guess, made by putting other elements into another crystal's structure, and relaxing or resizing it with learned potentials", "space_group": "I-4m2", "cell": {"a": 4.153, "c": 27.077}, "sites": [["La", "4e", 0, 0, 0.1655], ["Sc", "2a", 0, 0, 0], ["Pt", "2b", 0, 0, 0.5], ["Pt", "4e", 0, 0, 0.2921], ["Pt", "4f", 0, 0.5, 0.0726], ["Pt", "4f", 0, 0.5, 0.573], ["P", "2c", 0, 0.5, 0.25], ["P", "4e", 0, 0, 0.3816]]}}, "notes_on_the_results": {"notes": ["Through its 6 P, La shares faces with 2 La, edges with 2 La and 9 Pt, and corners with 8 La (La–P–La 123 to 133°) and 10 Pt. Through its 3 P, Pt2 shares edges with 5 La, and corners with 2 La and 10 Pt (Pt–P–Pt 103 to 123°). Through their 2 P, Pt3 and Pt4 each share edges with 2 La, and corners with 4 La and 8 Pt (Pt–P–Pt 74 to 122°). That count leaves out Sc.", "The formation energy is relative to double hcp La, hcp Sc (ferromagnetic in r²SCAN, unlike the real metal; the moments lower that metal by about 40 meV per Sc atom), fcc Pt and black P (measured enthalpies usually start from red P or else from white P, which lies higher).", "The relaxed crystal is itself among the listed phases, one built by analogy with a form of Ca₂ScPt₇P₃.", "No lower state came from starting with parallel spins."]}, "run_times": {"relaxation_and_ground_state": ["The learned potential PET-MAD, first guess at the structure, which DFT may not use (13 atoms): 13 s on 4 vCPUs (AMD EPYC).", "Our DFT code, r²SCAN single point, 5 runs (13 atoms): from 17 s (144 k-points, light settings) to 30 s (400 k-points) on 4 vCPUs, summing to 2.0 min.", "Our DFT code, r²SCAN relaxation (13 atoms, 243 k-points, 5 steps): 13 s on 16 vCPUs (AMD EPYC).", "Our DFT code, r²SCAN single point with band energies (13 atoms, 200 k-points, bands at 106 k-points): 16 s on 16 vCPUs (AMD EPYC).", "Our DFT code, r²SCAN single point with density of states (13 atoms, 147 k-points, 1,176-point k-mesh for the density of states): 15 s on 16 vCPUs (AMD EPYC).", "Our DFT code, r²SCAN+SOC single point with density of states (13 atoms, 147 k-points, 1,176-point k-mesh for the density of states): 45 s on 16 vCPUs (AMD EPYC).", "Together these used 33 vCPU-minutes."]}}